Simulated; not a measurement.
{"what": "Modifying a surface, as before an etch: NH₂ replaced by Cl, on β-Si₃N₄(0001) with 6.0 NH₂ and 6.0 NH per nm²", "coverage": "3 exchanges in the cell, which is 2.0 per nm², or 1 for each (1×1) cell of the unreconstructed face", "series": "The coverage changes, through 1, 3, 6 and 9 in the cell.", "method": "Plane-wave PAW DFT in our DFT code, with a smooth cutoff centred on 570 eV, a Γ-centred 2×2 mesh, a dipole correction, and Gaussian smearing of 0.02 eV, extrapolated to zero. Slabs and gases were relaxed in r²SCAN+rVV10. RPBE, rev-vdW-DF2 and HSE06 are single points on the r²SCAN+rVV10 structures and lattice, and of those only rev-vdW-DF2 has dispersion. The cell keeps the untreated lattice, so a modified layer can be strained. Energies have no zero-point, thermal or spin–orbit terms, and none is a barrier. Each slab's energy had a search for lower electronic states, spin-polarised ones included (a lighter one in HSE06). Each gas is the lowest of a few shapes, in each functional's own lowest spin, which needn't be the measured ground state.", "starting_surface": "H₄₅N₆₉Si₄₅, over 149.9 Å². The slab was cut from the bulk crystal, with five atomic planes. Its lowest layers are held at the bulk's places, and their cut bonds are capped with H. Its top was annealed with the learned potential PET-MAD-S 1.6, and r²SCAN+rVV10 then chose among several forms. The crystal's own narrow channels run straight through the slab, to its held back.", "search": "Basin hopping with short anneals, on the learned potentials PET-MAD-XS and PET-MAD-S (1.6), which have no spin, tried 5,569 structures, with the added atoms on the surface, in its bonds and beneath it. The lowest structures with other added elements were also tried here, first on a learned potential. The surface's own atoms could move, but none was added or lost beyond the exchange, which fixes only the net composition. A structure didn't count if a molecule had come off (but for a hydride that hydrogen bonds hold), if two like added atoms had bonded, if one lay among the held atoms, or if it stood over 6 Å above the starting top. DFT calculated 10 of them and relaxed 9, with PET-MAD-S choosing the optimiser's steps. The lowest in this cell needn't be the real surface's form, nor one that it can reach.", "known_errors": "This surface's values haven't been checked against measurements. On elemental metals, r²SCAN+rVV10 overbound 14 measured adatoms by a mean 12% of their bonds (0.41 eV), and RPBE erred by 5%. Against nine measured enthalpies of reactions among main-group gases, the bare electronic energies were off by a mean 2% (0.16 eV) in r²SCAN+rVV10, 8% in RPBE, 5% in rev-vdW-DF2 and 2% in HSE06. Against four of tungsten's fluorides, which also lack spin–orbit coupling, r²SCAN+rVV10 overbound by a mean 7% (0.9 eV). Removal energies haven't been checked against measurements, and aren't etch rates. They can jump by several eV between coverages, with how well the hole heals. Of about 1,600 whose remaining atoms another calculation also reached, a fifth were over 10% lower with the rest in its lowest known form. RPBE's removal energies can be far below the others'. In one test each on Si, TiN and HfO₂, relaxing the slabs in RPBE at its own volume raised them by 1, 5 and 19% (up to 0.65 eV), which closed under a fifth of that difference. A second search, twice as hard and from another seed, ended over 0.05 eV a cell above or below the first in 3 of 78 plain overlayers, and in 33 of 76 rebuilt layers. Those 33 differed by a median 3% of the mean reaction energy (0.04 eV), and four by over 10%. On the same structures and one k-point, VASP differed from our DFT code by a mean 0.7% in both 173 reaction energies (0.01 eV) and 100 removal energies (0.03 eV).", "lowest_structure_in_r²SCAN+rVV10": "The added atoms lie on the surface, and break none of its back bonds.", "reaction_energies_eV (negative is downhill)": [{"reaction": "NH₂(surface) + HCl(g) → Cl(surface) + NH₃(g)", "mean_from_the_starting_surface": {"r²SCAN+rVV10": -0.48, "RPBE": -0.51, "rev-vdW-DF2": -0.46, "HSE06": -0.46}, "methods_on_its_sign": "they agree", "mean_from_1_to_3_in_the_cell": {"r²SCAN+rVV10": -0.49, "RPBE": -0.51, "rev-vdW-DF2": -0.47, "HSE06": -0.48}}, {"reaction": "NH₂(surface) + 1/2 Cl₂(g) → Cl(surface) + 1/2 N₂(g) + H₂(g)", "mean_from_the_starting_surface": {"r²SCAN+rVV10": -0.45, "RPBE": -0.61, "rev-vdW-DF2": -0.48, "HSE06": -0.33}, "methods_on_its_sign": "they agree"}], "the_modified_layer": {"about": "All in r²SCAN+rVV10, as means over each group. For the surface's own atoms, two numbers are the values before and after the modification. Bonds are judged by distance. A back bond joins two of the starting surface's atoms, other than H and terminal groups, and counts as broken once it's 25% longer or another atom has gone into it. ICOHP (more negative for a stronger covalent bond, and not a bond energy) and the bond order ICOBI come from our DFT code's own, still provisional projection, and compare only between bonds of the same elements. Bader's charges are left out where their basins are in doubt. Löwdin's depend on the projection, and show only trends.", "added_atoms": [{"atoms": "3 Cl, bonded to 1 Si", "height_over_those_Å": 1.83, "Bader_charge_e": -0.81, "Löwdin_charge_e": -0.3, "Cl–Si": {"length_Å": 2.103, "ICOHP_eV": -6.95, "ICOBI": 0.78}}], "lowest_and_highest_added_atom_over_the_starting_top_Å": [-0.47, -0.47], "mean_distance_to_the_nearest_like_added_atom_Å": {"Cl": 4.7}, "the_surface's_atoms": [{"atoms": "3 Si, bonded to 1 Cl of the added atoms", "rise_Å": -0.03, "Bader_charge_e": [3.22, 3.17], "change_of_Löwdin_charge_e": -0.08, "back_bonds_an_atom": {"before": 3.0, "kept": 3.0}, "kept_back_bonds": {"to": "N", "length_Å": [1.724, 1.708], "ICOHP_eV": [-8.21, -8.3], "ICOBI": [0.793, 0.823]}}], "broken_back_bonds_in_the_cell": 0}, "levels_eV": {"about": "The edges are the highest filled and lowest empty levels on the mesh, from the vacuum over the top face. The whole slab's are often states of its untreated back, so the upper half's take only levels with a third or more of their weight above about the starting slab's middle, and can jump by 1 eV or more as a level crosses that share. They are a thin slab's, which may be surface states, and aren't the bulk's ionisation energy or electron affinity.", "edges": {"r²SCAN+rVV10": {"before": {"whole_slab": [-4.25, -0.52], "upper_half": [-4.41, -0.52]}, "after": {"whole_slab": [-5.07, -0.63], "upper_half": [-5.15, -0.63]}}, "HSE06": {"before": {"whole_slab": [-4.84, -0.63], "upper_half": [-5.01, -0.63]}, "after": {"whole_slab": [-5.67, -0.72], "upper_half": [-5.76, -0.72]}}}, "rise_of_the_vacuum_level_over_the_held_atoms'_potential": {"r²SCAN+rVV10": 0.83, "RPBE": 0.81, "rev-vdW-DF2": 0.8, "HSE06": 0.85}}, "other_structures": {"others_that_r²SCAN+rVV10_relaxed_to_within_0.01_to_0.2_eV_a_cell": 4, "some_with_other_sites_or_bonds (which needn't be the next lowest)": [{"r²SCAN+rVV10_energy_above_this_one_eV_a_cell": 1.11, "added_atoms": "3 Cl bonded to 1 Si. Broken bonds of the surface's own: 1. New ones: 1."}]}, "structure": {"about": "Relaxed in r²SCAN+rVV10, in Cartesian Å, and without its 81 deepest atoms.", "cell": [[13.158, 0.0, 0.0], [-6.579, 11.395, 0.0], [0.0, 0.0, 29.0]], "added": ["Cl -2.17 8.68 10.81", "Cl 6.73 1.38 10.81", "Cl 2.02 1.34 10.81"], "others": ["H 7.28 8.64 11.27", "H 3.84 4.58 11.27", "H 2.04 9.58 11.27", "H 10.39 0.88 11.26", "H 8.73 5.76 11.26", "H 0.63 4.76 11.26", "H 8.33 4.26 10.65", "H -0.48 5.85 10.64", "H 11.88 1.29 10.64", "H 1.73 8.08 10.63", "H 5.29 5.06 10.63", "H 6.13 9.65 10.63", "N 2.10 9.00 10.44", "N 4.31 4.91 10.44", "N 6.75 8.88 10.44", "N 8.68 5.18 10.43", "N 0.15 5.08 10.43", "N 10.91 1.13 10.43", "H 4.56 1.95 9.77", "H -3.96 10.57 9.77", "H -0.60 10.28 9.77", "H 4.21 9.42 9.65", "H 2.89 6.53 9.65", "H 6.06 6.84 9.65", "H -2.40 5.62 9.64", "H 9.49 2.70 9.64", "H -0.50 3.07 9.64", "N 2.22 11.39 9.14", "N 8.75 7.58 9.14", "N 2.19 3.82 9.14", "Si 8.10 5.99 9.02", "Si 10.50 0.22 9.02", "Si 1.13 5.19 9.02", "Si 1.55 9.80 9.02", "Si 3.90 4.04 9.02", "Si 7.71 8.95 9.02", "Si 1.53 2.26 8.98", "Si -2.72 7.80 8.98", "Si 7.77 1.34 8.98", "N -0.15 2.42 8.94", "N 8.75 2.72 8.94", "N -2.01 6.26 8.94", "N 6.41 6.19 8.94", "N 2.16 6.55 8.94", "N 4.59 10.05 8.94", "N -0.13 10.01 8.91", "N 4.56 2.48 8.91", "N -4.42 10.31 8.91", "N -2.19 3.80 7.65", "N 4.39 7.60 7.65", "N 4.39 0.00 7.64", "N 6.79 1.40 7.56", "N 1.97 1.38 7.56", "N -2.18 8.61 7.56", "Si 5.07 1.59 7.56", "Si -3.91 11.19 7.56", "Si -1.16 10.01 7.56", "Si 9.24 3.60 7.56", "Si -1.16 2.41 7.56", "Si -1.50 5.39 7.56", "Si 2.67 7.40 7.55", "Si 5.08 9.18 7.55", "Si 5.41 6.21 7.55", "N 8.53 5.17 7.55", "N 11.00 1.00 7.55", "N 0.21 5.22 7.55", "N 1.98 8.98 7.55", "N 6.79 8.99 7.55", "N 4.39 4.82 7.55"]}, "run_times": ["r²SCAN+rVV10 relaxation of the starting surface in our DFT code, with other functionals' single points (159 atoms): 418 s on 16 vCPUs (AMD EPYC).", "r²SCAN+rVV10 relaxations of a gas in our DFT code, with other functionals' single points, 5 runs (2 to 4 atoms): 29 to 291 s each on 8 vCPUs (AMD EPYC).", "relaxations with the treatment undone, on the learned potential PET-MAD-S (1.6): 372 s on 16 vCPUs (AMD EPYC).", "HSE06 single points in our DFT code, from r²SCAN+rVV10's states (159 atoms): 39 s on one H100.", "basin hopping on the learned potentials PET-MAD-XS and PET-MAD-S (1.6), 2 runs (153 atoms): 1,487 to 2,474 s each on 16 vCPUs (AMD EPYC).", "r²SCAN+rVV10 relaxations of a coverage's candidates in our DFT code, with other functionals' single points (153 atoms): 1,212 s on 16 vCPUs (AMD EPYC).", "relaxations with a learned potential, and not DFT (153 atoms): 1 s on one shared H100.", "a look for atoms to remove, on the learned potential PET-MAD-S (1.6): 1 s on 16 vCPUs (AMD EPYC).", "HSE06 single points in our DFT code, from r²SCAN+rVV10's states (153 atoms): 40 s on one H200."]}